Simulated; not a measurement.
{"formula": "CsCuRu2O8", "space_group": "R-3", "property": "relaxed structure and formation energy", "method": {"name": "r²SCAN", "program": "dft", "known_error": "On oxides and halides in our tests, it missed measured formation enthalpies by 0.07 eV per atom and volumes by 1% on average. Its competing phases and elements may have used any of our builds. Put on one zero, their energies agreed within 0.13 meV per atom in nine of ten, but about one magnetic run in fifty ended in another state."}, "notes": ["A learned potential took the relaxation's first steps, and DFT finished it. No distortion of lower symmetry was looked for, except any that an order of spins or orbitals brings, so the crystal may be unstable against one.", "The hull is built from a list of measured and predicted phases of these elements, in the same method. Most of those were relaxed by a learned potential and then loosely by DFT, which in a few left the potential's cell as it was.", "In our tests the cohesive energies of 22 transition metals missed by 0.4 eV per atom on average, and a compound carries its elements' errors in proportion.", "A label such as O1 counts that element's sites, in the structure's order.", "The formation energy is relative to bcc Cs, fcc Cu, hcp Ru and O₂ molecules.", "Our list of phases has no other structure of this formula, so none was compared.", "r²SCAN binds monovalent Cu in oxides too weakly against divalent Cu and the metal, by about 0.1 eV for each Cu atom in our test against measurement. So it makes Cu₂O unstable against CuO and Cu, though the real one is stable.", "Without a U, r²SCAN can turn an insulating oxide or halide with moments into a metal.", "The calculation leaves out spin–orbit coupling, which is strong on Ru, and can change or remove the moments, and with them the order and any gap.", "r²SCAN can give a metal moments that are too large, or that the real one lacks, and can choose the wrong order."], "caution": "Some of these results are doubtful; see the notes after them.", "structure": {"cell": {"a": 5.119, "c": 26.823}, "sites": [["Cs", "3a", 0, 0, 0], ["Cu", "3b", 0, 0, 0.5], ["Ru", "6c", 0, 0, 0.2313], ["O", "6c", 0, 0, 0.2959], ["O", "18f", 0.0022, 0.3572, 0.123]], "relaxed_in": "r²SCAN", "before_relaxation": {"source": "a calculated one from the Alexandria database", "space_group": "R-3", "cell": {"a": 5.246, "c": 27.384}, "sites": [["Cs", "3a", 0, 0, 0], ["Cu", "3b", 0, 0, 0.5], ["Ru", "6c", 0, 0, 0.2317], ["O", "6c", 0, 0, 0.2961], ["O", "18f", 0.0009, 0.3651, 0.1229]]}}, "values": {"formation_energy_eV_per_atom": -1.001, "energy_above_hull_meV_per_atom": 57, "cohesive_energy_eV_per_atom": 4.33, "band_gap_eV": 0.0, "states_at_fermi_level_per_eV_per_atom": 0.25, "unenhanced_sommerfeld_coefficient_mJ_per_K2_per_mol_of_atoms": 0.6, "density_g_per_cm3": 4.31, "volume_Å3_per_atom": 16.91, "magnetic_order": "ferrimagnetic", "kind_of_order_is_decided_in_this_method": false, "net_moment_μB_per_formula_unit": 2.0, "dimensions_of_bonding": 3, "is_polar": false, "nearest_neighbours_Å": {"Ru–O": 1.73, "Cu–O": 2.02, "Cs–O": 3.12}, "neighbours": {"Cs": "12 O (6 at 3.12 and 6 at 3.77 Å)", "Cu": "6 O at 2.02 Å [CuO₆ octahedron]", "Ru": "4 O (1 at 1.73 and 3 at 1.75 Å) [RuO₄ tetrahedron]", "O1": "1 Ru at 1.73 Å and 3 Cs at 3.12 Å", "O2": "1 Ru at 1.75 Å, 1 Cu at 2.02 Å (Ru–O–Cu 131°) and 1 Cs at 3.77 Å"}, "shortest_distances_of_other_pairs_Å": {"Cu–Ru": 3.43}, "lowest_mixture_of_other_formulas": [{"formula": "CsRuO4", "space_group": "Pnma", "share_of_atoms": 0.5, "formation_energy_eV_per_atom": -1.235, "structure_is_by_analogy": true}, {"formula": "CuRu2O6", "space_group": "P4_2/mnm", "share_of_atoms": 0.375, "formation_energy_eV_per_atom": -1.001, "structure_is_by_analogy": true}, {"formula": "Cu3O4", "space_group": "P2_1/c", "share_of_atoms": 0.097, "formation_energy_eV_per_atom": -0.668, "structure_is_by_analogy": true}, {"formula": "O2", "space_group": "C2/m", "share_of_atoms": 0.028, "formation_energy_eV_per_atom": -0.028, "structure_is_from": "the Materials Project"}], "energy_above_that_mixture_meV_per_atom": 57}, "notes_on_the_results": {"notes": ["The states at the Fermi level are averaged over about 0.1 eV. Its bands overlap so little that this average may be what gives it most of them, so they and the Sommerfeld coefficient are only rough.", "Through its 6 O, Cu shares corners with 6 Ru. Through its 4 O, Ru shares corners with 3 Cu. That count leaves out Cs.", "The magnetic order is undecided, since the lowest states are too close to rank with confidence.", "Any gap is under 0.05 eV, as the valence and conduction bands touch or nearly do."]}, "run_times": {"relaxation_and_ground_state": ["The learned potential PET-MAD, first guess at the structure, which DFT may not use (12 atoms): 13 s on 4 vCPUs (AMD EPYC).", "r²SCAN single point (12 atoms, 49 k-points, spin-polarised): 12 s on 4 vCPUs (AMD EPYC).", "r²SCAN relaxation (12 atoms, 242 k-points, spin-polarised, 5 steps): 16 s on 16 vCPUs (Intel Xeon).", "r²SCAN single point, 5 runs (12 atoms, light settings): from 5 s (108 k-points) to 13 s (108 k-points, spin-polarised) on 4 vCPUs (AMD EPYC), summing to 40 s.", "r²SCAN single point, 10 runs (spin-polarised): from 9 s (24 atoms, 64 k-points, light settings) to 22 s (12 atoms, 500 k-points) on 16 vCPUs, summing to 2.8 min.", "r²SCAN single point with band energies, 3 runs (12 atoms, 512 k-points, spin-polarised): from 13 s (bands at 61 k-points) to 30 s (bands at 247 k-points) on 16 vCPUs (Intel Xeon), summing to 58 s.", "Together these used 68 vCPU-minutes."]}}